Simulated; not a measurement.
{"title": "Ca dissolved in W₂C", "series": ["Ca in conducting carbides, on a metal's site", "Guests in W₂C, on the W site"], "method": "Plane-wave PAW DFT in our DFT code, in a neutral periodic cell of the ideal crystal, of fixed size, at 0 K, with no zero-point energy or spin–orbit coupling. The learned potential PET-OMat-S 1.0 proposed starting structures, and gives none of the values. r²SCAN relaxed them with quicker settings: a 2×2×2 k-mesh, a smearing of 0.2 eV, coarser grids, larger cores for a host's late metals, and plane waves that fade out around 390 eV. r²SCAN's energies are single points at those structures, on a 6×6×6 mesh (interpolated from a coarser one) with that cutoff at 390 eV and a search for lower electronic and magnetic states, and are extrapolated from a smearing of 0.1 eV to none. PBEsol, RPBE and optB86b-vdW gave single points on the coarse mesh, with spin only where r²SCAN has moments and with those structures stretched to each one's own lattice, and take r²SCAN's correction for the mesh.", "definitions": "A solution energy is that of putting one guest atom in the crystal, and is positive where that costs energy. The guest comes from face-centred cubic Ca. A removed host atom goes to a reservoir at either of two limits. Each is where the host meets that pure element (body-centred cubic W; diamond) or, if that comes first, where the other element's vacancies cost nothing. Each method has its own limits, which are named as in r²SCAN. These are outer bounds, which ignore antisites, the host's other compounds and any that the guest would form. A relaxation volume is by how much the defect would swell the crystal at a fixed shape (which the bulk modulus also assumes), from the cell's pressure. The strain energy is roughly what that swelling would take off the solution energy, and hasn't been taken off. A route's highest saddle includes the making of any vacancy, and so is its activation energy in equilibrium, along its easiest direction. Routes and sites that aren't listed aren't compared, and may be lower.", "known_errors": "These solution energies haven't been checked against measurements. In compounds, activation energies were on average 51% off the measured ones, and 9 of 10 were too high. That misses our mark for the values. In tests, a final mesh 1.6 times as dense moved 9 solution energies by 0.03 eV on average (0.9% of their size, and 0.06 eV at most). Cells of twice the size moved 15 solution energies by 0.05 eV on average (1.4% of their size, and 0.19 eV at most). VASP in our DFT code's place moved 9 solution energies by 0.01 eV on average (0.3% of their size, and 0.03 eV at most).", "host": {"name": "W₂C", "structure": "ε-Fe₂N type, a hexagonal metal with half its octahedral holes filled", "space_group": "P-31m (162)", "r²SCAN lattice constants, Å": [5.226, 5.226, 4.745], "r²SCAN bulk modulus, GPa": 352, "supercell": "108 sites, at least 11.48 Å from their images", "formation energy, eV per atom": {"r²SCAN": -0.03, "PBEsol": -0.08, "RPBE": -0.05, "optB86b-vdW": -0.07}, "r²SCAN mean Bader charges, e": {"W": 0.89, "C": -1.78}, "r²SCAN chemical potentials, in eV from the pure elements'": {"W-rich": {"W": 0.0, "C": -0.08}, "C-rich": {"W": -0.04, "C": 0.0}}}, "sites": {"on the W site": {"solution energy, eV": {"against pure W": {"r²SCAN": 1.02, "PBEsol": 1.2, "RPBE": 1.29, "optB86b-vdW": 0.97}, "W-rich": {"r²SCAN": 1.02, "PBEsol": 1.18, "RPBE": 1.26, "optB86b-vdW": 0.95}, "C-rich": {"r²SCAN": 0.98, "PBEsol": 1.07, "RPBE": 1.21, "optB86b-vdW": 0.88}}, "agreement": "r²SCAN, PBEsol, RPBE and optB86b-vdW put its value against pure W from 0.97 to 1.29 eV, a spread of 31% of r²SCAN's value.", "in r²SCAN": {"guest's nearest atoms' distances, Å": {"C": [2.23, 2.26, 2.26]}, "guest's Bader charge, e": 1.19, "guest's Bader volume, Å³": 10.1, "guest's moment, μB": 0.0, "relaxation volume, Å³": 6.8, "those distances in the perfect crystal, Å": {"C": [2.1, 2.12, 2.12]}, "guest's distance from the site, Å": 0.06, "largest move of a host atom, Å": 0.16, "strain energy of the fixed cell, eV": 0.04, "atoms around the guest (x y z from it, Å)": "C -0.94 -1.63 1.20; C 1.83 -0.01 -1.32; C -0.92 1.58 -1.33; W 0.82 -1.55 2.34; W -1.76 -0.07 2.34; W 0.88 1.52 -2.45; W 0.91 1.58 2.41; W 2.66 1.49 -0.07; W -0.05 3.05 -0.07; W 2.68 -1.53 -0.12; W -2.67 1.55 -0.12; W 0.96 -1.50 -2.53; W -1.78 0.08 -2.53; W 0.01 -3.10 0.02; W -2.70 -1.54 0.02"}}}, "compared": {"W-rich": {"each route's highest saddle over the guest on its lowest site, eV": {"by W vacancies": {"r²SCAN": 4.37, "PBEsol": 4.99, "RPBE": 4.28, "optB86b-vdW": 4.67}}}, "C-rich": {"each route's highest saddle over the guest on its lowest site, eV": {"by W vacancies": {"r²SCAN": 4.33, "PBEsol": 4.89, "RPBE": 4.23, "optB86b-vdW": 4.59}}}}, "run_times": ["r²SCAN relaxation of the perfect supercell, in our DFT code (108 atoms): 67 s on 16 vCPUs (AMD EPYC).", "r²SCAN single points at the full cutoff, on the fine mesh with a search for lower electronic states, and on the coarse mesh, in our DFT code (108 atoms): 390 s on 32 vCPUs (AMD EPYC).", "single points in PBEsol, RPBE, optB86b-vdW, in our DFT code (108 atoms): 149 s on 8 vCPUs (AMD EPYC).", "relaxations of a reference crystal or molecule in each functional, in our DFT code, 8 runs (1 to 9 atoms): 4 to 70 s each on 8 vCPUs (AMD EPYC, Intel Xeon 6975P-C).", "a search for single sites' forms with the learned potential PET-OMat-S 1.0, which only proposes structures (108 atoms): 66 s on 4 vCPUs (AMD EPYC).", "r²SCAN relaxations of one site, in our DFT code (108 atoms): 100 s on 8 vCPUs (AMD EPYC 9755).", "r²SCAN single points at the full cutoff, on the fine mesh with a search for lower electronic states, and on the coarse mesh, in our DFT code (108 atoms): 28 s on one H100.", "single points in PBEsol, RPBE, optB86b-vdW, in our DFT code (108 atoms): 9 s on one H100."]}